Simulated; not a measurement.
{"formula": "YCuO2", "space_group": "R-3m", "property": "point defect", "of": {"defect": "Cu on Y's site"}, "method": {"name": "HSE06 supercell at one k-point, with the atoms held where r²SCAN left them after a search in PBEsol, and corrected for its size", "program": "VASP 6.6.1, with our DFT code for the band gap and the permittivities, and pydefect 0.10.1 for the correction", "known_error": "This sort of defect wasn't checked systematically, but donors' levels deeper than 0.1 eV were 0.3 eV from measured ones on average, and anion vacancies' 0.5 eV."}, "notes": ["Charges from 0 to −4 were calculated, in a supercell of 64 atoms whose images lie 9.9 Å apart. There, at one mean-value k-point, away from Γ, VASP relaxed 17 defect structures with PBEsol, and then, with r²SCAN, the best at each charge that the defect held. A relaxation stops, often at its first step in the second functional, once it is predicted to gain under 4 meV more in the first or 8 meV in the second, and that gain is counted. One that runs out of steps may have up to 50 meV left. The size correction (after Kumagai and Oba) uses a static permittivity of 7.7 to 11.7 by axis.", "Each charge's spin was chosen in PBEsol, at a k-point that splits degenerate levels, so a higher one may be the true one. Only the nearest neighbours are listed, so longer bonds may be left out.", "The remaining notes are on the crystal's structure and ground state.", "r²SCAN binds monovalent Cu in oxides too weakly against divalent Cu and the metal, by about 0.1 eV for each Cu atom in our test against measurement. So it makes Cu₂O unstable against CuO and Cu, though the real one is stable.", "r²SCAN puts Cu's and Ag's filled d levels too high, so such a compound's gap is typically 0.8 to 1.5 eV too narrow, and can close."], "caution": "Some of these results are doubtful; see the notes after them.", "structure": {"cell": {"a": 3.533, "c": 17}, "sites": [["Y", "3a", 0, 0, 0], ["Cu", "3b", 0, 0, 0.5], ["O", "6c", 0, 0, 0.3936]], "relaxed_in": "r²SCAN", "starting_structure": "a calculated one from the Materials Project"}, "values": {"host_band_gap_eV": 3.92, "stable_charges": null, "transition_levels": [{"charges": "0/-1", "above_valence_band_eV": null, "below_conduction_band_eV": null}, {"charges": "-1/-2", "above_valence_band_eV": null, "below_conduction_band_eV": null}, {"charges": "-2/-4", "above_valence_band_eV": null, "below_conduction_band_eV": null}]}, "ground_state": {"method": "r²SCAN", "program": "our DFT code", "energy_above_hull_meV_per_atom": 21, "magnetic_order": "none"}, "notes_on_the_results": {"notes": ["VASP then ran HSE06 on four of the defect's structures and on the perfect cell, with the atoms held. Those are the states that were stable in r²SCAN or might become so, and the hybrid hasn't tested any other charge. The valence-band top is the perfect cell's highest level, moved by r²SCAN's step from its k-point to the true top, and the gap of 3.9 eV is HSE06's by our DFT code.", "As the Fermi level rises through the gap, the defect's charge seems to go from 0 to −1, then −2, then −4. (0/−1) isn't settled, and came out 0.54 eV above the valence-band top and 3.38 eV below the conduction-band bottom. (−1/−2) isn't settled, and came out 1.69 eV above the valence-band top and 2.23 eV below the conduction-band bottom. (−2/−4) isn't settled: at a charge of −3, the search for a trapped hole found only one that has at most a quarter of its orbital on any one atom, and whose depth this method can't give. Such a carrier can still be a small polaron that one atom shares with its neighbours. By r²SCAN or r²SCAN+rVV10, with the self-interaction taken out, most that we examined had over two thirds of their orbital on seven atoms. Whatever that state's energy, the charges −2 and −4 cross 3.69 eV above the valence-band top and 0.23 eV below the conduction-band bottom. The charge of −2 may not be stable at all, since the state at a charge of −3 may lie lower. No positive state was found to be stable in the gap.", "Counting from the valence-band top, the study from r²SCAN's energies, in the same gap, has (0/−1) at 1.46 eV; (−1/−2) at 1.71 eV; (−2/−4) unsettled at 3.54 eV.", "At a charge of −2, it has 3 O at 2.06 Å, where Y had 6 O at 2.28 Å (of which 3 O are now 3.37 to 3.40 Å away), and lies 1.2 Å off the site. At a charge of −1, with one unpaired electron and 73% of the atoms' spin on one Cu, it has 3 O at 1.92 to 1.96 Å, where Y had 6 O at 2.28 Å (of which 3 O are now 2.84 to 3.13 Å away), and lies 0.8 Å off the site. At a charge of −4, it has 3 O at 2.06 Å, where Y had 6 O at 2.28 Å (of which 3 O are now 3.37 to 3.41 Å away), and lies 1.2 Å off the site, and 3 Cu atoms have moved 0.6 to 0.7 Å off their sites. At a charge of 0, with two unpaired electrons and 42% of the atoms' spin on one Cu, it has 6 O at 2.17 Å, where Y had 6 O at 2.28 Å.", "Where Cu has a partly filled d or f shell, its levels are less sure, since its structures and spins are r²SCAN's, and a hybrid too can misplace such a shell. No run was made at a positive charge, since the search stops where PBEsol shows no level of the defect's own for more holes, so such a state isn't ruled out.", "HSE06 often makes so wide a gap too narrow, by a few tenths of an eV or, in the widest, by over 2 eV, so levels may lie further from one edge or both than is given, and one just inside the true gap may be missed.", "Another form of this crystal is 1 meV per atom lower, so this one may be unstable to a distortion that this supercell can't hold."]}, "run_times": {"this_property": ["Our DFT code, r²SCAN single point (4 atoms, 196 k-points): 4 s on 4 vCPUs (AMD EPYC).", "Our DFT code, HSE06 single point with band energies, 2 runs (4 atoms, 196 k-points): 15 s (bands at 1 k-point) and 17 s (bands at 3 k-points) on 16 vCPUs (AMD EPYC).", "Our DFT code, r²SCAN single point with band energies (4 atoms, 320 k-points, bands at 4 k-points): 4 s on 4 vCPUs (AMD EPYC).", "Our DFT code, r²SCAN DFPT Γ-point phonons, permittivity and Born charges with their ground state (4 atoms, 256 k-points, further k-points of its own for the field's response): 19 s on 4 vCPUs (AMD EPYC).", "pydefect, finite-size charge corrections, 24 runs: 2 to 3 s each on 4 vCPUs (AMD EPYC), summing to 66 s.", "Its runs, timed or not, include those on the perfect crystal, and the semilocal search for the defect's structures."]}}